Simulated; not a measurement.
{"formula": "Ba3Mg7Zn4", "space_group": "C2/m", "property": "electric field gradients and quadrupole couplings", "method": {"name": "r²SCAN", "program": "dft", "known_error": "In our tests on 74 crystals, 83 quadrupole couplings of various elements lay typically 10% from the measured ones, and within 25% four times in five, though small ones can be far off."}, "notes": ["The gradients are for atoms at rest. Vzz is the tensor's principal value of largest size. A coupling is the size of eQVzz/h, for the isotope's tabulated quadrupole moment Q (Stone, IAEA, INDC(NDS)-0833, 2021). A site's number counts its element's sites in the structure's order."], "caution": "Some of these results are doubtful; see the notes after them.", "values": {"sites": {"Ba1": {"Vzz_1e21_V_per_m2": -2.54, "asymmetry": 0.24, "isotope": "137Ba", "quadrupole_coupling_size_MHz": 14.5, "highest_NQR_line_MHz": 7.31}, "Ba2": {"Vzz_1e21_V_per_m2": -5.81, "asymmetry": 0.8, "isotope": "137Ba", "quadrupole_coupling_size_MHz": 33.2, "highest_NQR_line_MHz": 18.3}, "Mg1": {"Vzz_1e21_V_per_m2": -0.83, "asymmetry": 0.35, "isotope": "25Mg", "quadrupole_coupling_size_MHz": 4.0, "highest_NQR_line_MHz": 1.17}, "Mg2": {"Vzz_1e21_V_per_m2": -1.02, "asymmetry": 0.99, "isotope": "25Mg", "quadrupole_coupling_size_MHz": 4.89, "highest_NQR_line_MHz": 1.3}, "Mg3": {"Vzz_1e21_V_per_m2": -0.78, "asymmetry": 0.47, "isotope": "25Mg", "quadrupole_coupling_size_MHz": 3.76, "highest_NQR_line_MHz": 1.09}, "Mg4": {"Vzz_1e21_V_per_m2": 0.77, "asymmetry": 0.83, "isotope": "25Mg", "quadrupole_coupling_size_MHz": 3.72, "highest_NQR_line_MHz": 1.01}, "Zn1": {"Vzz_1e21_V_per_m2": 5.3, "asymmetry": 0.14, "Vzz_axis": "at 76° to its shortest bond (to Mg)", "isotope": "67Zn", "quadrupole_coupling_size_MHz": 15.6, "highest_NQR_line_MHz": 4.67}, "Zn2": {"Vzz_1e21_V_per_m2": -2.69, "asymmetry": 0.91, "Vzz_axis": "at 63° to its shortest bond (to Mg)", "isotope": "67Zn", "quadrupole_coupling_size_MHz": 7.93, "highest_NQR_line_MHz": 2.13}}}, "structure": {"cell": {"a": 17.807, "b": 4.97, "c": 10.14, "beta": 122.62}, "sites": [["Ba", "2a", 0, 0, 0], ["Ba", "4i", 0.3011, 0, 0.2964], ["Mg", "2c", 0, 0, 0.5], ["Mg", "4i", 0.1533, 0, 0.4275], ["Mg", "4i", 0.3251, 0, 0.9794], ["Mg", "4i", 0.4956, 0, 0.693], ["Zn", "4i", 0.1243, 0, 0.8321], ["Zn", "4i", 0.3371, 0, 0.7001]], "relaxed_in": "r²SCAN", "starting_structure": "a calculated one from the Alexandria database"}, "ground_state": {"method": "r²SCAN", "program": "dft", "energy_above_hull_meV_per_atom": 44, "magnetic_order": "none"}, "notes_on_the_results": {"notes": ["At Ba1, Ba2, Mg1, Mg2, Mg3 and Mg4, a coarser mesh of k-points may change the gradient by up to a quarter, or by 0.04 × 10²¹ V/m² where it is small.", "Where the asymmetry is near 1, Vzz's sign and axis say little."]}, "run_times": {"this_property": ["r²SCAN single point with electric field gradients, 2 runs (14 atoms): 13 s (240 k-points) and 26 s (540 k-points) on 16 vCPUs (AMD EPYC)."]}}